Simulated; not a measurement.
{"formula": "TcI2F2", "space_group": "Immm", "property": "magnetic ground state among collinear orders", "method": {"name": "r²SCAN+rVV10", "program": "dft", "known_error": "On insulators without a U in our tests, it told rightly whether a magnet has a net moment or is an antiferromagnet in 124 of 135, missed measured ordered moments by 0.4 μB on average, and gave an order to 9 of 22 that really have none. Its competing phases and elements may have used any of our builds. Put on one zero, their energies agreed within 0.13 meV per atom in nine of ten, but about one magnetic run in fifty ended in another state."}, "notes": ["The moments are spins alone, and a site's is that within a sphere whose radius is about 0.4 of its atom's shortest bond. That holds only a third to three quarters of a 4d or 5d ion's spin.", "The values with spin–orbit coupling rest on a further run, with no atom moved and the spins started along c. All the others leave it out.", "Without a U, the gap in r²SCAN+rVV10 of a compound with moments on an open d shell can be several times too narrow."], "caution": "Some of these results are doubtful; see the notes after them.", "values": {"magnetic_order": "antiferromagnetic", "kind_of_order_is_decided_in_this_method": true, "net_moment_μB_per_formula_unit": 0.0, "site_moments_μB": {"Tc": [1.32, -1.32], "F": [0.13, -0.13]}, "with_spin_orbit": {"sizes_of_spin_moments_μB": {"Tc": 1.31}}, "without_it_on_the_same_k_points": {"sizes_of_spin_moments_μB": {"Tc": 1.32}}, "list_of_orders": [{"order": "the ground state's order (spins opposed in all of the Tc–Tc pairs at 2.98 Å, all at 4.20 Å and half at 5.70 Å)", "energy_meV_per_magnetic_atom": -104}, {"order": "spins opposed in all of the Tc–Tc pairs at 2.98 Å, all at 4.20 Å and none at 5.70 Å", "energy_meV_per_magnetic_atom": -103}, {"order": "spins opposed in all of the Tc–Tc pairs at 2.98 Å, all at 4.20 Å and all at 5.70 Å", "energy_meV_per_magnetic_atom": -102}, {"order": "spins opposed in all of the Tc–Tc pairs at 2.98 Å, none at 4.20 Å and half at 5.70 Å", "energy_meV_per_magnetic_atom": -96}, {"order": "parallel spins", "energy_meV_per_magnetic_atom": 0}]}, "structure": {"cell": {"a": 7.222, "b": 7.898, "c": 8.112}, "sites": [["Tc", "4e", 0.2101, 0, 0], ["I", "4i", 0, 0, 0.2694], ["I", "4j", 0.5, 0, 0.2208], ["F", "8n", 0.2132, 0.2436, 0]], "relaxed_in": "r²SCAN+rVV10", "starting_structure": "a calculated one from the Alexandria database"}, "ground_state": {"method": "r²SCAN+rVV10", "program": "dft", "energy_above_hull_meV_per_atom": 55}, "notes_on_the_results": {"notes": ["By their coarse meshes of k-points, the list's energies can be several meV off.", "Spins are opposed in all of the Tc–Tc pairs at 3.03 Å and in all at 4.19 Å.", "This is the lowest state found from ten collinear starts. The list's distances and energies, per Tc, are from rougher runs with fewer k-points, on the structure relaxed from parallel spins. With the two compared states relaxed and with the full k-points, this state lies 106 meV per Tc below parallel spins. The list leaves out further states, from −16.7 up. In the list, the state at 0 is a metal."]}}